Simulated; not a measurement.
{"formula": "Mg4RhCu", "space_group": "I422", "property": "relaxed structure and formation energy", "method": {"name": "r²SCAN", "program": "dft", "known_error": "On alloys and other crystals with few anions or none in our tests, it missed measured formation enthalpies by 0.05 eV per atom and volumes by 1.5% on average. Its competing phases and elements may have used one too. Put on one zero, their energies agreed within 0.13 meV per atom in nine of ten, but about one magnetic run in fifty ended in another state."}, "notes": ["A learned potential took the relaxation's first steps, and DFT finished it. No distortion of lower symmetry was looked for, except any that an order of spins or orbitals brings, so the crystal may be unstable against one.", "The hull is built from a list of measured and predicted phases of these elements, in the same method. Most of those were relaxed by a learned potential and then loosely by DFT, which in a few left the potential's cell as it was.", "In our tests the cohesive energies of 22 transition metals missed by 0.4 eV per atom on average, and a compound carries its elements' errors in proportion.", "The states at the Fermi level are averaged over about 0.1 eV.", "The formation energy is relative to hcp Mg, fcc Rh and fcc Cu.", "Our list of phases has no other structure of this formula, so none was compared."], "values": {"formation_energy_eV_per_atom": -0.281, "energy_above_hull_meV_per_atom": 0, "cohesive_energy_eV_per_atom": 2.98, "band_gap_eV": 0.0, "states_at_fermi_level_per_eV_per_atom": 0.19, "unenhanced_sommerfeld_coefficient_mJ_per_K2_per_mol_of_atoms": 0.45, "density_g_per_cm3": 4.07, "volume_Å3_per_atom": 17.92, "magnetic_order": "none", "dimensions_of_bonding": 3, "is_polar": false, "nearest_neighbours_Å": {"Mg–Cu": 2.69, "Mg–Rh": 2.69}, "neighbours": {"Mg": "2 Rh at 2.69 Å, 2 Cu at 2.69 Å and 11 Mg at 3.01 to 3.49 Å", "Rh": "8 Mg at 2.69 Å and 2 Cu at 2.70 Å", "Cu": "8 Mg at 2.69 Å and 2 Rh at 2.70 Å"}, "lowest_mixture_of_other_formulas": [{"formula": "Mg11Rh2", "space_group": "I-43m", "share_of_atoms": 0.464, "formation_energy_eV_per_atom": -0.239, "structure_is_by_analogy": true}, {"formula": "Mg2Rh", "space_group": "I4/mmm", "share_of_atoms": 0.286, "formation_energy_eV_per_atom": -0.429, "structure_is_from": "the Materials Project"}, {"formula": "MgCu2", "space_group": "Fd-3m", "share_of_atoms": 0.25, "formation_energy_eV_per_atom": -0.126, "structure_is_from": "the Materials Project"}], "energy_above_that_mixture_meV_per_atom": -17}, "structure": {"cell": {"a": 6.31, "c": 5.401}, "sites": [["Mg", "8j", 0.1757, 0.6757, 0.25], ["Rh", "2a", 0, 0, 0], ["Cu", "2b", 0, 0, 0.5]], "relaxed_in": "r²SCAN", "before_relaxation": {"source": "a guess, made by putting other elements into another crystal's structure, and relaxing or resizing it with learned potentials", "space_group": "I422", "cell": {"a": 6.305, "c": 5.406}, "sites": [["Mg", "8j", 0.1766, 0.6766, 0.25], ["Rh", "2a", 0, 0, 0], ["Cu", "2b", 0, 0, 0.5]]}}, "notes_on_the_results": {"notes": ["The relaxed crystal is itself among the listed phases, one built by analogy with a form of Mg₄PdCu.", "No lower state came from starting with parallel or opposed spins.", "Its electrons could fill whole bands, but these overlap the next by at least 1.09 eV."]}, "run_times": {"relaxation_and_ground_state": ["The learned potential PET-MAD, first guess at the structure, which DFT may not use (6 atoms): 8 s on 4 vCPUs (Intel Xeon).", "r²SCAN single point, 10 runs: from 8 s (6 atoms, 288 k-points, light settings) to 34 s (12 atoms, 144 k-points, spin-polarised, light settings) on 4 vCPUs (AMD EPYC), summing to 2.7 min.", "r²SCAN single point (12 atoms, 180 k-points, spin-polarised, light settings): 17 s on 16 vCPUs (AMD EPYC).", "r²SCAN relaxation (6 atoms, 7×7×7 k-mesh, 5 steps): 9 s on 4 vCPUs (AMD EPYC).", "r²SCAN single point with band energies (6 atoms, 8×8×8 k-mesh, bands at 197 k-points): 40 s on 4 vCPUs (AMD EPYC).", "Together these used 19 vCPU-minutes."]}}